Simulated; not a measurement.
{"formula": "CrMoO4", "space_group": "Cmmm", "property": "Bader charges", "method": {"name": "r²SCAN+U (U = 1 eV on Cr and 2.7 eV on Mo), with Bader's analysis of the density", "program": "our DFT code", "known_error": "In our tests on over 100 crystals, our DFT code's and VASP's mean charges of an element differed by 0.01 e in the median, and by about 0.3 e at most, in perchlorates, where our DFT code's match a calculation with all the electrons."}, "notes": ["A Bader charge is not an oxidation state: in a salt it's usually smaller, and in an alloy it also counts how the atoms share the space.", "Our own script averages the atoms' charges, and gives any maximum of the density on a bond between two like atoms of a non-metal or metalloid to those atoms.", "The remaining notes are on the crystal's structure and ground state.", "The gap in r²SCAN+U may be too narrow, but a U on Mo or W can also open a gap in a crystal that is really a metal.", "r²SCAN+U can choose the wrong magnetic order, or give one to a crystal that really has none."], "caution": "The crystal's structure or ground state is in some doubt; see the notes after the results.", "structure": {"cell": {"a": 6.363, "b": 6.484, "c": 3.079}, "sites": [["Cr", "2a", 0, 0, 0], ["Mo", "2c", 0.5, 0, 0.5], ["O", "4h", 0.1997, 0, 0.5], ["O", "4i", 0, 0.3033, 0]], "relaxed_in": "r²SCAN+U (U = 1 eV on Cr and 2.7 eV on Mo)", "starting_structure": "a calculated one from the Materials Project"}, "values": {"mean_charges_e": {"Cr": 1.94, "Mo": 2.68, "O": -1.16}, "mean_basin_volumes_Å3": {"Cr": 7.7, "Mo": 9.4, "O": 11.6}}, "ground_state": {"method": "r²SCAN+U", "program": "our DFT code", "energy_above_hull_meV_per_atom": 0, "magnetic_order": "ferromagnetic"}, "notes_on_the_results": {"notes": ["The remaining notes are on the crystal's structure and ground state.", "A U works against bonds between atoms of Mo or W, and favours moments in their place: in our tests with r²SCAN, it removed the pairs of MoO₂'s measured structure, and took the real La₂Mo₂O₇ from 9 to 67 meV per atom above the hull. Here such atoms have moments and lie near enough to bond, so those moments, the structure and any gap may be false, and the crystal may seem more stable than it is."]}, "run_times": {"this_property": ["Our DFT code, r²SCAN+U single point with Bader charges (6 atoms, 576 k-points, spin-polarised): 29 s on 4 vCPUs (AMD EPYC)."]}}